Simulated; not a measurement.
{"formula": "C7H7NO6Zn", "space_group": "C2/c", "property": "refractive index and optical absorption", "method": {"name": "r²SCAN+rVV10 by independent particles, moved to HSE06's gap, without excitons, local fields, phonons or spin–orbit coupling", "program": "dft", "known_error": "In our tests on 54 crystals with direct gaps over 1.2 eV, it missed the refractive index measured below the gap by 3% on average, while Abbe numbers were about a quarter too high, and absorption near the edge was often only half the measured."}, "notes": ["Local fields would lower the index and the absorption most for light polarised perpendicular to its layers. In our tests on four layered semiconductors, that index less the one within the layers was 0.2 to 0.6 too high, so a large birefringence may be half the real one, and a small one many times too small or of the wrong sign.", "Coordinates of k are in the reciprocal axes of the conventional cell.", "The remaining notes are on the crystal's structure and ground state.", "The gap in r²SCAN+rVV10 is typically 20 to 30% too narrow, by our tests."], "values": {"refractive_index_at_long_wavelengths": 1.72, "electronic_permittivity": 2.97, "refractive_index_at_589_nm": 1.75, "refractive_index_at_589_nm_by_polarisation": {"perpendicular to the ab plane": 1.52, "along a": 1.86, "along b": 1.86}, "birefringence_at_long_wavelengths": 0.317, "birefringence_at_589_nm": 0.343, "abbe_number": 33, "onset_of_direct_absorption_at_1_per_μm_eV": 5.08, "onset_above_band_gap_eV": 0.29, "onset_of_direct_absorption_at_10_per_μm_eV": 5.63, "direct_absorption_at_589_nm_per_μm": 0, "efficiency_of_an_ideal_solar_cell_0.5_μm_thick_by_direct_absorption_percent": 0.0}, "structure": {"cell": {"a": 9.986, "b": 11.892, "c": 7.042, "beta": 106.44}, "sites": [["N", "4e", 0, 0.1577, 0.25], ["H", "4e", 0, 0.8327, 0.25], ["H", "8f", 0.0735, 0.4019, 0.6216], ["H", "8f", 0.1101, 0.2743, 0.6042], ["H", "8f", 0.1964, 0.1493, 0.2112], ["Zn", "4e", 0, 0.3428, 0.25], ["C", "4e", 0, 0.9238, 0.25], ["C", "8f", 0.1108, 0.0999, 0.2318], ["C", "8f", 0.1171, 0.017, 0.7371], ["C", "8f", 0.246, 0.0779, 0.7282], ["O", "8f", 0.0395, 0.3324, 0.548], ["O", "8f", 0.1424, 0.4773, 0.2527], ["O", "8f", 0.2413, 0.1823, 0.7034]], "relaxed_in": "r²SCAN+rVV10", "starting_structure": "a measured one from the Crystallography Open Database"}, "ground_state": {"method": "r²SCAN+rVV10", "program": "dft", "energy_above_hull_meV_per_atom": 139, "magnetic_order": "none"}, "notes_on_the_results": {"notes": ["Every transition is moved up by 1.40 eV, which makes the least direct gap 4.82 eV, as in HSE06. The band gap in HSE06 is 4.79 eV, and without phonons nothing is absorbed between the two.", "The transition across r²SCAN+rVV10's least direct gap, at a point near k = (0.65, 0, −0.53), is weak: its Kane energy 2|p|²/m is 0.01 eV, as a mean over polarisations. That is summed over the 2 transitions within about 0.03 eV of the lowest. The first transition at that point whose mean Kane energy is 1 eV or more lies 0.95 eV higher.", "Some polarisation reaches 1 per μm at 4.90 eV, and each has done so by 5.13 eV. But they don't all reach it at once until 5.30 eV.", "Up to 12 eV, the mean ε₂, smoothed, has peaks of 4.6 at 6.1 eV, 3.5 at 6.7 eV, 1.9 at 8.1 eV and 1.9 at 9.9 eV.", "The onsets share the error of HSE06's gap. In our tests on crystals other than halides to which it gave 4 to 6 eV, HSE06 missed 14 measured band gaps by 0.4 eV on average, nearly always too narrow, and 28 edges of absorption by as much, either way."]}, "run_times": {"this_property": ["HSE06 single point with band energies (44 atoms, 12 k-points, bands at 6 k-points): 32 s on 16 vCPUs (AMD EPYC).", "r²SCAN+rVV10 single point with independent-particle optics, 2 runs (44 atoms, 40 k-points): 19 s (1 k-point for the optics, 61 empty bands) and 5.1 min (101 empty bands) on 16 vCPUs (AMD EPYC).", "Together these used 95 vCPU-minutes."]}}